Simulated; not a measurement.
{"formula": "MnF3", "space_group": "P321", "property": "magnetocrystalline anisotropy and orbital moments", "method": {"name": "r²SCAN with spin–orbit coupling, in the projected form, by second variation, without the spins' canting", "program": "dft", "known_error": "Our tests hardly cover such a crystal, and so don't give its error. r²SCAN has no unique form for spins that can tilt. On 60 random magnets with small cells, in the DFT code but with older PAW data and coarser k-meshes, the spin–orbit part in its multicollinear form, which we trust less, differed from the projected form's by a median of 21%, and had the other sign for 6."}, "notes": ["The anisotropy is for 0 K, and includes the dipolar energy. We haven't tested the orbital moments against measurements.", "An element's sites are numbered as they come in the structure.", "The remaining notes are on the crystal's structure and ground state.", "In our tests on five chlorides and bromides, the gap in r²SCAN with a U was up to 1.5 eV too narrow. We have tested no fluoride, whose gap may be several eV too narrow.", "r²SCAN+U can choose the wrong magnetic order, or give one to a crystal that really has none."], "caution": "Some of these results are doubtful; see the notes after them.", "values": {"anisotropy_constant_MJ_per_m3": -0.0084, "anisotropy_energy_meV_per_magnetic_atom": -0.0025, "easy_plane_at_right_angles_to": "c", "direction_is_clear_of_the_known_error": false, "spin_magnetisation_T": 0.99, "orbital_moments_μB": {"spins along c": {"Mn1": -0.012, "Mn2": -0.012}, "spins along a": {"Mn1": -0.012, "Mn2": -0.012}}}, "structure": {"cell": {"a": 8.404, "c": 4.613}, "sites": [["Mn", "3e", 0.3328, 0, 0], ["Mn", "3f", 0.664, 0, 0.5], ["F", "6g", 0.0974, 0.5559, 0.2603], ["F", "6g", 0.1141, 0.8751, 0.2639], ["F", "6g", 0.2034, 0.4324, 0.7735]], "relaxed_in": "r²SCAN+U (U = 1.7 eV on Mn)", "starting_structure": "a calculated one from the Materials Project"}, "ground_state": {"method": "r²SCAN+U", "program": "dft", "energy_above_hull_meV_per_atom": 19, "magnetic_order": "ferromagnetic"}, "notes_on_the_results": {"notes": ["These values may be far off, even in sign, since it is an insulator whose Mn has 4 of one spin's d orbitals, and none of the other's, over 80% full.", "Spin–orbit coupling is added to the collinear state by second variation. In r²SCAN the spin moments within atomic spheres are Mn1 3.26, Mn2 3.31, F1 0.04, F2 0.04, F3 0.05 μB. This calculation leaves out the U, so its moments and gap differ from the ground state's. Without spin–orbit coupling, and on a rough k-mesh, the gap is about 0.3 eV.", "The spins come out lying in the plane at right angles to c. Along c they cost 0.0025 meV per magnetic atom more, so K = −0.0084 MJ/m³. K is less than semilocal functionals usually miss by in an insulator, so which direction is easier isn't settled.", "In meV per magnetic atom, the energy along a less that along c is made of −0.0134 from spin–orbit coupling in second variation and +0.0109 from the dipolar fields between the atoms (without a sample's shape). Half the change in each element's spin–orbit energy is Mn −0.0108, F −0.0024. That splits what two elements cause together equally between them, and would add up to the first part if second order were exact.", "Orbital moments are means over a site's atoms, projected on orthogonalised (Löwdin) atomic orbitals, in second variation, and positive where parallel to the atom's spin.", "The anisotropy field 2|K|/M would be 0.0212 T, but no field, magnetic hardness or energy product is given as a value, since K's sign isn't settled.", "The dipolar part is summed over the spin density of the run without spin–orbit coupling. It leaves out each atom's field on itself, taking an atom to be all the points that lie nearest to it. With touching spheres as the atoms, it would be +0.0080 meV per magnetic atom, in place of +0.0109.", "In its projected form, r²SCAN sees the spin density only along the direction that is being tested, so a tilt of the spins away from that direction has no exchange field. Symmetry lets the spins cant when they lie along some of these directions. The projected form leaves out the energy of that canting, which can exceed the whole anisotropy, and reverse its sign. Second variation in the multicollinear form, which includes canting but can also give an ion a false anisotropy, above all one of spin ½, would make the whole energy along a less that along c +0.0067 meV per magnetic atom, in place of −0.0025, and c the easiest direction.", "The finest k-mesh has 576 points, with a smearing of 0.05 eV. The directions are compared by their free energies at that smearing. The PAW data and the cutoff, of 627 eV, are the defaults of the DFT code.", "The remaining notes are on the crystal's structure and ground state.", "The crystal lies 19 meV per atom above another structure of this formula, a measured one (COD 2310706) in space group C2/c.", "The gap depends on the magnetic order: on the k-points of the final runs in r²SCAN+U, an order with opposed spins at +13.6 meV per Mn has a gap about 0.4 eV wider than the given order's."]}, "run_times": {"this_property": ["r²SCAN single point (24 atoms, 72 k-points, spin-polarised): 23 s on 4 vCPUs (Intel Xeon).", "NumPy and SciPy, dipolar sum over the spin density: 17 s on 4 vCPUs (Intel Xeon).", "r²SCAN single point with force-theorem magnetic anisotropy, continued from the converged state, 3 runs (24 atoms, 72 k-points, spin-polarised): from 81 s to 4.9 min (576-point k-mesh for the non-self-consistent bands) on 4 vCPUs (Intel Xeon), summing to 9.7 min.", "Together these used 42 vCPU-minutes."]}}